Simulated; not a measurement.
{"material": "amorphous Sn₀.₈Lu₀.₂O₁.₉ on 4H-SiC", "family": "amorphous insulators on GaN and silicon carbide", "design": {"channel": "4H-SiC", "host": "Sn", "guest": "Lu", "share": 0.2, "nitrogen": 0}, "what": "one periodic stack of amorphous Sn₀.₈Lu₀.₂O₁.₉ and 4H-SiC(0001), with two interfaces", "formula": "Lu6Sn24C120H24O69Si120", "method": "Quenched from the melt with the learned potential PET-MAD, and partly relaxed in r²SCAN with the channel's inner planes held. The barriers use this stack's line-up, HSE06 edges for the channel, and dielectric-dependent PBE0 edges for the vibrating glass. The channel is two mirrored halves, whose backs are capped with hydrogen and face each other across a gap.", "check_against_measurements": {"summary": "Barriers for holes were compared with 18 photoemission values from three groups, mostly of simple oxides on GaN. A change of insulator within one group's values was 0.63 eV off, against 1.03 eV for predicting no change, but among the metal oxides alone it was hardly better than predicting no change. Barriers for electrons failed the same check (1.6 eV off, no better than no change), and oxynitrides, the interface's own dipole and the other properties are unchecked.", "properties": {"barrier for holes": {"bar": "missed, with an error in a change of 0.63 eV, where 0.5 was allowed and predicting no change gives 1.03", "least_change_taken_as_resolved": "0.65 eV"}}, "failed": {"barrier for electrons": "an error in a change of 1.63 eV, against a bar of 0.50 and 1.60 for predicting no change"}}, "known_limit": "Against 12 measured cases on GaN and SiC, ten of this method's conduction edges were within about 0.8 eV, as often high as low. MgO's was about 3 eV too low, and that of an oxide of Al and Ti 1.5 eV too high. So a change in the barrier for electrons between insulators was no better than predicting none.", "caveats": ["By our own rule, a cell is partly crystallised if its cations' strongest Bragg peak is over half a perfect crystal's. Glassy ones have 0.15 to 0.4 of it, and some lie between.", "The hybrid's gaps of these glasses can miss those of real films by about 2 eV either way. Silica's is 9.9 eV against a measured 8.9 (Afanas'ev and Stesmans, 2000), and MgO's barriers on GaN are 2.3 eV for holes and 0.1 for electrons, against a measured 1.2 and 2.8 (Supardan and colleagues, 2019)."], "quench_ps": 14.1, "partly_crystallised": false, "strongest_bragg_peak_of_the_cations": 0.257, "barriers_ev": {"electrons": -1.624, "holes": 1.82}, "r2scan_gap_at_one_k_point_ev": 1.623, "largest_force_left_ev_angstrom": 0.066, "structure_from_learned_potential": {"lattice_angstrom": [[9.228, 5.328, 0.0], [-9.228, 5.328, 0.0], [0.0, 0.0, 43.679]], "sites_fractional": [["Si", 0.0002, 0.5028, 0.6294], ["Si", 0.1633, 0.8368, 0.6281], ["Si", 0.0005, 0.006, 0.6272], ["Si", 0.1687, 0.3369, 0.6266], ["Si", 0.3309, 0.6703, 0.6268], ["Si", 0.3321, 0.1688, 0.6266], ["Si", 0.4969, 0.5046, 0.6265], ["Si", 0.6653, 0.8357, 0.6278], ["Si", 0.502, 0.0036, 0.6276], ["Si", 0.665, 0.3372, 0.6274], ["Si", 0.8298, 0.6669, 0.6285], ["Si", 0.8343, 0.1697, 0.6283], ["C", 0.1643, 0.6704, 0.6135], ["C", 0.3335, 0.0015, 0.6136], ["C", 0.1677, 0.1689, 0.6121], ["C", 0.3332, 0.5048, 0.6121], ["C", 0.5003, 0.837, 0.6131], ["C", 0.4984, 0.3367, 0.6131], ["C", 0.6661, 0.6697, 0.6133], ["C", 0.8317, 0.0024, 0.6135], ["C", 0.6675, 0.1709, 0.6136], ["C", 0.8323, 0.502, 0.6138], ["C", 0.9962, 0.8349, 0.6137], ["C", 0.9992, 0.3358, 0.6136], ["Si", 0.1659, 0.6672, 0.5702], ["Si", 0.3332, 0.9997, 0.57], ["Si", 0.1669, 0.1669, 0.5694], ["Si", 0.3333, 0.5009, 0.5694], ["Si", 0.5001, 0.8341, 0.5699], ["Si", 0.4996, 0.3339, 0.5697], ["Si", 0.6669, 0.6675, 0.5699], ["Si", 0.8329, 0.0003, 0.5701], ["Si", 0.6672, 0.1677, 0.5701], ["Si", 0.8334, 0.5003, 0.5703], ["Si", 0.999, 0.8332, 0.5702], ["Si", 0.9995, 0.3338, 0.5703], ["C", 0.1667, 0.5, 0.5555], ["C", 0.3333, 0.8333, 0.5555], ["C", 0.1667, 1.0, 0.5555], ["C", 0.3333, 0.3333, 0.5555], ["C", 0.5, 0.6667, 0.5555], ["C", 0.5, 0.1667, 0.5555], ["C", 0.6667, 0.5, 0.5555], ["C", 0.8333, 0.8333, 0.5555], ["C", 0.6667, 1.0, 0.5555], ["C", 0.8333, 0.3333, 0.5555], ["C", 0.0, 0.6667, 0.5555], ["C", 0.0, 0.1667, 0.5555], ["Si", 0.1667, 0.5, 0.5121], ["Si", 0.3333, 0.8333, 0.5121], ["Si", 0.1667, 1.0, 0.5121], ["Si", 0.3333, 0.3333, 0.5121], ["Si", 0.5, 0.6667, 0.5121], ["Si", 0.5, 0.1667, 0.5121], ["Si", 0.6667, 0.5, 0.5121], ["Si", 0.8333, 0.8333, 0.5121], ["Si", 0.6667, 1.0, 0.5121], ["Si", 0.8333, 0.3333, 0.5121], ["Si", 0.0, 0.6667, 0.5121], ["Si", 0.0, 0.1667, 0.5121], ["C", 0.1667, 0.6667, 0.4977], ["C", 0.3333, 0.0, 0.4977], ["C", 0.1667, 0.1667, 0.4977], ["C", 0.3333, 0.5, 0.4977], ["C", 0.5, 0.8333, 0.4977], ["C", 0.5, 0.3333, 0.4977], ["C", 0.6667, 0.6667, 0.4977], ["C", 0.8333, 0.0, 0.4977], ["C", 0.6667, 0.1667, 0.4977], ["C", 0.8333, 0.5, 0.4977], ["C", 0.0, 0.8333, 0.4977], ["C", 0.0, 0.3333, 0.4977], ["Si", 0.1667, 0.6667, 0.4544], ["Si", 0.3333, 0.0, 0.4544], ["Si", 0.1667, 0.1667, 0.4544], ["Si", 0.3333, 0.5, 0.4544], ["Si", 0.5, 0.8333, 0.4544], ["Si", 0.5, 0.3333, 0.4544], ["Si", 0.6667, 0.6667, 0.4544], ["Si", 0.8333, 0.0, 0.4544], ["Si", 0.6667, 0.1667, 0.4544], ["Si", 0.8333, 0.5, 0.4544], ["Si", 0.0, 0.8333, 0.4544], ["Si", 0.0, 0.3333, 0.4544], ["C", 1.0, 0.5, 0.4402], ["C", 0.1667, 0.8333, 0.4402], ["C", 0.0, 0.0, 0.4402], ["C", 0.1667, 0.3333, 0.4402], ["C", 0.3333, 0.6667, 0.4402], ["C", 0.3333, 0.1667, 0.4402], ["C", 0.5, 0.5, 0.4402], ["C", 0.6667, 0.8333, 0.4402], ["C", 0.5, 1.0, 0.4402], ["C", 0.6667, 0.3333, 0.4402], ["C", 0.8333, 0.6667, 0.4402], ["C", 0.8333, 0.1667, 0.4402], ["Si", 1.0, 0.5, 0.3968], ["Si", 0.1667, 0.8333, 0.3968], ["Si", 0.0, 0.0, 0.3968], ["Si", 0.1667, 0.3333, 0.3968], ["Si", 0.3333, 0.6667, 0.3968], ["Si", 0.3333, 0.1667, 0.3968], ["Si", 0.5, 0.5, 0.3968], ["Si", 0.6667, 0.8333, 0.3968], ["Si", 0.5, 1.0, 0.3968], ["Si", 0.6667, 0.3333, 0.3968], ["Si", 0.8333, 0.6667, 0.3968], ["Si", 0.8333, 0.1667, 0.3968], ["C", 0.1667, 0.6667, 0.3824], ["C", 0.3333, 0.0, 0.3824], ["C", 0.1667, 0.1667, 0.3824], ["C", 0.3333, 0.5, 0.3824], ["C", 0.5, 0.8333, 0.3824], ["C", 0.5, 0.3333, 0.3824], ["C", 0.6667, 0.6667, 0.3824], ["C", 0.8333, 0.0, 0.3824], ["C", 0.6667, 0.1667, 0.3824], ["C", 0.8333, 0.5, 0.3824], ["C", 0.0, 0.8333, 0.3824], ["C", 0.0, 0.3333, 0.3824], ["H", 0.1667, 0.6667, 0.3579], ["H", 0.3333, 0.0, 0.3579], ["H", 0.1667, 0.1667, 0.3579], ["H", 0.3333, 0.5, 0.3579], ["H", 0.5, 0.8333, 0.3579], ["H", 0.5, 0.3333, 0.3579], ["H", 0.6667, 0.6667, 0.3579], ["H", 0.8333, 0.0, 0.3579], ["H", 0.6667, 0.1667, 0.3579], ["H", 0.8333, 0.5, 0.3579], ["H", 0.0, 0.8333, 0.3579], ["H", 0.0, 0.3333, 0.3579], ["Si", 0.0011, 0.504, 0.0004], ["Si", 0.1651, 0.8331, 0.9999], ["Si", 0.0026, 0.0014, 0.9999], ["Si", 0.1679, 0.3352, 0.0002], ["Si", 0.3318, 0.6667, 0.001], ["Si", 0.3344, 0.1693, 0.999], ["Si", 0.4992, 0.5031, 0.9991], ["Si", 0.6694, 0.8394, 0.9976], ["Si", 0.498, 0.9992, 0.0], ["Si", 0.6664, 0.3336, 0.9992], ["Si", 0.8338, 0.6697, 0.0002], ["Si", 0.8362, 0.1688, 0.9995], ["C", 0.1681, 0.67, 0.0151], ["C", 0.3326, 0.0018, 0.0138], ["C", 0.1688, 0.1686, 0.0142], ["C", 0.333, 0.5016, 0.0147], ["C", 0.5005, 0.8344, 0.0137], ["C", 0.5001, 0.3352, 0.0135], ["C", 0.6659, 0.6705, 0.0134], ["C", 0.8352, 0.0017, 0.0138], ["C", 0.6663, 0.1661, 0.0138], ["C", 0.8313, 0.5004, 0.0143], ["C", 0.0015, 0.835, 0.0147], ["C", 0.0011, 0.3354, 0.0143], ["Si", 0.1669, 0.6673, 0.0579], ["Si", 0.3331, 0.0004, 0.0574], ["Si", 0.1672, 0.167, 0.0575], ["Si", 0.3332, 0.5002, 0.0577], ["Si", 0.5005, 0.8336, 0.0573], ["Si", 0.5001, 0.3337, 0.0571], ["Si", 0.6664, 0.6676, 0.0569], ["Si", 0.8334, 0.9999, 0.0572], ["Si", 0.6666, 0.1665, 0.0573], ["Si", 0.8325, 0.4998, 0.0574], ["Si", 0.0004, 0.8336, 0.0576], ["Si", 0.0001, 0.3335, 0.0574], ["C", 0.1667, 0.5, 0.0719], ["C", 0.3333, 0.8333, 0.0719], ["C", 0.1667, 1.0, 0.0719], ["C", 0.3333, 0.3333, 0.0719], ["C", 0.5, 0.6667, 0.0719], ["C", 0.5, 0.1667, 0.0719], ["C", 0.6667, 0.5, 0.0719], ["C", 0.8333, 0.8333, 0.0719], ["C", 0.6667, 1.0, 0.0719], ["C", 0.8333, 0.3333, 0.0719], ["C", 0.0, 0.6667, 0.0719], ["C", 0.0, 0.1667, 0.0719], ["Si", 0.1667, 0.5, 0.1153], ["Si", 0.3333, 0.8333, 0.1153], ["Si", 0.1667, 1.0, 0.1153], ["Si", 0.3333, 0.3333, 0.1153], ["Si", 0.5, 0.6667, 0.1153], ["Si", 0.5, 0.1667, 0.1153], ["Si", 0.6667, 0.5, 0.1153], ["Si", 0.8333, 0.8333, 0.1153], ["Si", 0.6667, 1.0, 0.1153], ["Si", 0.8333, 0.3333, 0.1153], ["Si", 0.0, 0.6667, 0.1153], ["Si", 0.0, 0.1667, 0.1153], ["C", 0.1667, 0.6667, 0.1297], ["C", 0.3333, 0.0, 0.1297], ["C", 0.1667, 0.1667, 0.1297], ["C", 0.3333, 0.5, 0.1297], ["C", 0.5, 0.8333, 0.1297], ["C", 0.5, 0.3333, 0.1297], ["C", 0.6667, 0.6667, 0.1297], ["C", 0.8333, 0.0, 0.1297], ["C", 0.6667, 0.1667, 0.1297], ["C", 0.8333, 0.5, 0.1297], ["C", 0.0, 0.8333, 0.1297], ["C", 0.0, 0.3333, 0.1297], ["Si", 0.1667, 0.6667, 0.1729], ["Si", 0.3333, 0.0, 0.1729], ["Si", 0.1667, 0.1667, 0.1729], ["Si", 0.3333, 0.5, 0.1729], ["Si", 0.5, 0.8333, 0.1729], ["Si", 0.5, 0.3333, 0.1729], ["Si", 0.6667, 0.6667, 0.1729], ["Si", 0.8333, 0.0, 0.1729], ["Si", 0.6667, 0.1667, 0.1729], ["Si", 0.8333, 0.5, 0.1729], ["Si", 0.0, 0.8333, 0.1729], ["Si", 0.0, 0.3333, 0.1729], ["C", 1.0, 0.5, 0.1872], ["C", 0.1667, 0.8333, 0.1872], ["C", 0.0, 0.0, 0.1872], ["C", 0.1667, 0.3333, 0.1872], ["C", 0.3333, 0.6667, 0.1872], ["C", 0.3333, 0.1667, 0.1872], ["C", 0.5, 0.5, 0.1872], ["C", 0.6667, 0.8333, 0.1872], ["C", 0.5, 1.0, 0.1872], ["C", 0.6667, 0.3333, 0.1872], ["C", 0.8333, 0.6667, 0.1872], ["C", 0.8333, 0.1667, 0.1872], ["Si", 1.0, 0.5, 0.2306], ["Si", 0.1667, 0.8333, 0.2306], ["Si", 0.0, 0.0, 0.2306], ["Si", 0.1667, 0.3333, 0.2306], ["Si", 0.3333, 0.6667, 0.2306], ["Si", 0.3333, 0.1667, 0.2306], ["Si", 0.5, 0.5, 0.2306], ["Si", 0.6667, 0.8333, 0.2306], ["Si", 0.5, 1.0, 0.2306], ["Si", 0.6667, 0.3333, 0.2306], ["Si", 0.8333, 0.6667, 0.2306], ["Si", 0.8333, 0.1667, 0.2306], ["C", 0.1667, 0.6667, 0.245], ["C", 0.3333, 0.0, 0.245], ["C", 0.1667, 0.1667, 0.245], ["C", 0.3333, 0.5, 0.245], ["C", 0.5, 0.8333, 0.245], ["C", 0.5, 0.3333, 0.245], ["C", 0.6667, 0.6667, 0.245], ["C", 0.8333, 0.0, 0.245], ["C", 0.6667, 0.1667, 0.245], ["C", 0.8333, 0.5, 0.245], ["C", 0.0, 0.8333, 0.245], ["C", 0.0, 0.3333, 0.245], ["H", 0.1667, 0.6667, 0.2695], ["H", 0.3333, 0.0, 0.2695], ["H", 0.1667, 0.1667, 0.2695], ["H", 0.3333, 0.5, 0.2695], ["H", 0.5, 0.8333, 0.2695], ["H", 0.5, 0.3333, 0.2695], ["H", 0.6667, 0.6667, 0.2695], ["H", 0.8333, 0.0, 0.2695], ["H", 0.6667, 0.1667, 0.2695], ["H", 0.8333, 0.5, 0.2695], ["H", 0.0, 0.8333, 0.2695], ["H", 0.0, 0.3333, 0.2695], ["O", 0.2644, 0.3437, 0.9067], ["Sn", 0.4977, 0.1594, 0.6935], ["O", 0.8423, 0.9464, 0.841], ["O", 0.0459, 0.8762, 0.8482], ["O", 0.1666, 0.6812, 0.845], ["O", 0.313, 0.514, 0.7776], ["O", 0.168, 0.719, 0.7342], ["Sn", 0.7533, 0.0133, 0.9285], ["O", 0.4718, 0.0618, 0.7722], ["Sn", 0.1728, 0.5498, 0.7525], ["O", 0.6958, 0.1665, 0.9144], ["O", 0.0012, 0.5095, 0.6663], ["O", 0.5087, 0.3218, 0.7191], ["O", 0.8426, 0.1744, 0.9622], ["Lu", 0.8841, 0.3816, 0.9291], ["Sn", 0.6481, 0.5061, 0.6941], ["O", 0.8197, 0.6527, 0.6666], ["Sn", 0.4998, 0.9619, 0.8074], ["O", 0.1507, 0.9903, 0.7742], ["O", 0.0063, 0.8683, 0.7193], ["Sn", 0.2757, 0.6184, 0.8172], ["O", 0.9976, 0.1649, 0.7795], ["O", 0.6612, 0.3204, 0.9617], ["Lu", 0.6102, 0.1543, 0.8682], ["Sn", 0.908, 0.1393, 0.8197], ["O", 0.2672, 0.4968, 0.7171], ["Sn", 0.3746, 0.5322, 0.9307], ["Sn", 0.9863, 0.9912, 0.8769], ["O", 0.4052, 0.0096, 0.8431], ["O", 0.3736, 0.6941, 0.9052], ["O", 0.5337, 0.2806, 0.8964], ["Lu", 0.6729, 0.5015, 0.8823], ["O", 0.8585, 0.8153, 0.9024], ["O", 0.4901, 0.5022, 0.9622], ["O", 0.7683, 0.3179, 0.7861], ["O", 0.9881, 0.4006, 0.7304], ["O", 0.5196, 0.017, 0.6656], ["Sn", 0.1521, 0.167, 0.9347], ["O", 0.54, 0.5854, 0.9008], ["O", 0.3281, 0.6757, 0.6637], ["O", 0.163, 0.8274, 0.9617], ["O", 0.3283, 0.6634, 0.9627], ["O", 0.1341, 0.7558, 0.9049], ["Sn", 0.1378, 0.3686, 0.8721], ["O", 0.4829, 0.7831, 0.8307], ["O", 0.6741, 0.6576, 0.847], ["O", 0.0784, 0.5219, 0.7934], ["O", 0.3348, 0.1685, 0.9601], ["O", 0.4999, 0.517, 0.6645], ["O", 0.9557, 0.118, 0.9099], ["Sn", 0.4525, 0.6624, 0.6949], ["Sn", 0.3102, 0.8074, 0.9324], ["O", 0.0138, 0.005, 0.9626], ["O", 0.0823, 0.1802, 0.8512], ["Lu", 0.0361, 0.2708, 0.6985], ["O", 0.8753, 0.0584, 0.7208], ["O", 0.8441, 0.5441, 0.9112], ["Sn", 0.6953, 0.9991, 0.6969], ["O", 0.3344, 0.1611, 0.6649], ["Sn", 0.1538, 0.0241, 0.6926], ["Sn", 0.9639, 0.7454, 0.9283], ["O", 0.006, 0.5165, 0.9642], ["O", 0.0086, 0.0259, 0.6641], ["O", 0.0624, 0.4357, 0.9033], ["O", 0.8357, 0.1633, 0.6663], ["O", 0.6948, 0.0922, 0.8261], ["O", 0.7328, 0.3777, 0.8512], ["O", 0.6706, 0.1702, 0.7163], ["Sn", 0.7855, 0.3433, 0.743], ["O", 0.8354, 0.6835, 0.9638], ["O", 0.6683, 0.856, 0.9602], ["O", 0.5224, 0.8459, 0.7179], ["O", 0.6515, 0.9265, 0.8885], ["O", 0.3241, 0.7884, 0.7861], ["O", 0.969, 0.3355, 0.8395], ["Sn", 0.8481, 0.7763, 0.8195], ["O", 0.8211, 0.8519, 0.7804], ["O", 0.6465, 0.3374, 0.6656], ["O", 0.1576, 0.0306, 0.9036], ["Lu", 0.3585, 0.3848, 0.7423], ["O", 0.1786, 0.3385, 0.6628], ["O", 0.5503, 0.5828, 0.7219], ["Sn", 0.5464, 0.7271, 0.8701], ["Sn", 0.98, 0.9946, 0.7539], ["O", 0.883, 0.6256, 0.8043], ["O", 0.6552, 0.8316, 0.6659], ["Sn", 0.8909, 0.4575, 0.8194], ["O", 0.1802, 0.3358, 0.9626], ["O", 0.3166, 0.513, 0.8501], ["O", 0.3976, 0.9842, 0.9047], ["O", 0.3179, 0.0145, 0.7153], ["O", 0.4816, 0.9908, 0.9616], ["O", 0.1691, 0.1887, 0.7218], ["Lu", 0.0107, 0.6697, 0.6976], ["Sn", 0.2185, 0.8671, 0.865], ["O", 0.1496, 0.847, 0.6656], ["Sn", 0.2714, 0.9157, 0.7576], ["Sn", 0.5053, 0.1662, 0.9338], ["O", 0.807, 0.518, 0.7213]]}, "structure_after_r2scan": {"lattice_angstrom": [[9.228, 5.328, 0.0], [-9.228, 5.328, 0.0], [0.0, 0.0, 43.679]], "sites_fractional": [["Si", 0.0002, 0.4994, 0.6291], ["Si", 0.164, 0.8338, 0.6278], ["Si", 0.0012, 0.0035, 0.6274], ["Si", 0.1694, 0.3343, 0.6268], ["Si", 0.3313, 0.6672, 0.6271], ["Si", 0.3327, 0.1658, 0.6265], ["Si", 0.4973, 0.5015, 0.6264], ["Si", 0.6656, 0.8322, 0.6276], ["Si", 0.5024, 1.0, 0.6275], ["Si", 0.6652, 0.3339, 0.6271], ["Si", 0.8304, 0.664, 0.6284], ["Si", 0.8346, 0.1663, 0.6285], ["C", 0.1649, 0.6677, 0.6136], ["C", 0.3341, 0.9991, 0.6136], ["C", 0.1681, 0.1665, 0.6123], ["C", 0.3334, 0.5022, 0.6123], ["C", 0.5004, 0.8338, 0.6131], ["C", 0.4987, 0.3339, 0.6132], ["C", 0.6665, 0.6667, 0.6134], ["C", 0.8323, 0.9995, 0.6137], ["C", 0.6681, 0.1681, 0.6138], ["C", 0.8325, 0.4993, 0.6138], ["C", 0.9968, 0.8328, 0.6139], ["C", 0.9996, 0.3328, 0.6138], ["Si", 0.1661, 0.6667, 0.5702], ["Si", 0.3333, 0.9993, 0.5699], ["Si", 0.167, 0.1665, 0.5695], ["Si", 0.3333, 0.5004, 0.5695], ["Si", 0.5, 0.8335, 0.5699], ["Si", 0.4994, 0.3334, 0.5697], ["Si", 0.667, 0.667, 0.5699], ["Si", 0.8331, 0.9998, 0.5701], ["Si", 0.6674, 0.1672, 0.5701], ["Si", 0.8333, 0.4998, 0.5702], ["Si", 0.9989, 0.8328, 0.5702], ["Si", 0.9995, 0.3331, 0.5703], ["C", 0.1667, 0.5, 0.5555], ["C", 0.3333, 0.8333, 0.5555], ["C", 0.1667, 1.0, 0.5555], ["C", 0.3333, 0.3333, 0.5555], ["C", 0.5, 0.6667, 0.5555], ["C", 0.5, 0.1667, 0.5555], ["C", 0.6667, 0.5, 0.5555], ["C", 0.8333, 0.8333, 0.5555], ["C", 0.6667, 1.0, 0.5555], ["C", 0.8333, 0.3333, 0.5555], ["C", 0.0, 0.6667, 0.5555], ["C", 0.0, 0.1667, 0.5555], ["Si", 0.1667, 0.5, 0.5121], ["Si", 0.3333, 0.8333, 0.5121], ["Si", 0.1667, 1.0, 0.5121], ["Si", 0.3333, 0.3333, 0.5121], ["Si", 0.5, 0.6667, 0.5121], ["Si", 0.5, 0.1667, 0.5121], ["Si", 0.6667, 0.5, 0.5121], ["Si", 0.8333, 0.8333, 0.5121], ["Si", 0.6667, 1.0, 0.5121], ["Si", 0.8333, 0.3333, 0.5121], ["Si", 0.0, 0.6667, 0.5121], ["Si", 0.0, 0.1667, 0.5121], ["C", 0.1667, 0.6667, 0.4977], ["C", 0.3333, 0.0, 0.4977], ["C", 0.1667, 0.1667, 0.4977], ["C", 0.3333, 0.5, 0.4977], ["C", 0.5, 0.8333, 0.4977], ["C", 0.5, 0.3333, 0.4977], ["C", 0.6667, 0.6667, 0.4977], ["C", 0.8333, 0.0, 0.4977], ["C", 0.6667, 0.1667, 0.4977], ["C", 0.8333, 0.5, 0.4977], ["C", 0.0, 0.8333, 0.4977], ["C", 0.0, 0.3333, 0.4977], ["Si", 0.1667, 0.6667, 0.4544], ["Si", 0.3333, 0.0, 0.4544], ["Si", 0.1667, 0.1667, 0.4544], ["Si", 0.3333, 0.5, 0.4544], ["Si", 0.5, 0.8333, 0.4544], ["Si", 0.5, 0.3333, 0.4544], ["Si", 0.6667, 0.6667, 0.4544], ["Si", 0.8333, 0.0, 0.4544], ["Si", 0.6667, 0.1667, 0.4544], ["Si", 0.8333, 0.5, 0.4544], ["Si", 0.0, 0.8333, 0.4544], ["Si", 0.0, 0.3333, 0.4544], ["C", 1.0, 0.5, 0.4402], ["C", 0.1667, 0.8333, 0.4402], ["C", 0.0, 0.0, 0.4402], ["C", 0.1667, 0.3333, 0.4402], ["C", 0.3333, 0.6667, 0.4402], ["C", 0.3333, 0.1667, 0.4402], ["C", 0.5, 0.5, 0.4402], ["C", 0.6667, 0.8333, 0.4402], ["C", 0.5, 1.0, 0.4402], ["C", 0.6667, 0.3333, 0.4402], ["C", 0.8333, 0.6667, 0.4402], ["C", 0.8333, 0.1667, 0.4402], ["Si", 1.0, 0.5, 0.3968], ["Si", 0.1667, 0.8333, 0.3968], ["Si", 0.0, 0.0, 0.3968], ["Si", 0.1667, 0.3333, 0.3968], ["Si", 0.3333, 0.6667, 0.3968], ["Si", 0.3333, 0.1667, 0.3968], ["Si", 0.5, 0.5, 0.3968], ["Si", 0.6667, 0.8333, 0.3968], ["Si", 0.5, 1.0, 0.3968], ["Si", 0.6667, 0.3333, 0.3968], ["Si", 0.8333, 0.6667, 0.3968], ["Si", 0.8333, 0.1667, 0.3968], ["C", 0.1667, 0.6667, 0.3824], ["C", 0.3333, 0.0, 0.3824], ["C", 0.1667, 0.1667, 0.3824], ["C", 0.3333, 0.5, 0.3824], ["C", 0.5, 0.8333, 0.3824], ["C", 0.5, 0.3333, 0.3824], ["C", 0.6667, 0.6667, 0.3824], ["C", 0.8333, 0.0, 0.3824], ["C", 0.6667, 0.1667, 0.3824], ["C", 0.8333, 0.5, 0.3824], ["C", 0.0, 0.8333, 0.3824], ["C", 0.0, 0.3333, 0.3824], ["H", 0.1667, 0.6667, 0.3579], ["H", 0.3333, 0.0, 0.3579], ["H", 0.1667, 0.1667, 0.3579], ["H", 0.3333, 0.5, 0.3579], ["H", 0.5, 0.8333, 0.3579], ["H", 0.5, 0.3333, 0.3579], ["H", 0.6667, 0.6667, 0.3579], ["H", 0.8333, 0.0, 0.3579], ["H", 0.6667, 0.1667, 0.3579], ["H", 0.8333, 0.5, 0.3579], ["H", 0.0, 0.8333, 0.3579], ["H", 0.0, 0.3333, 0.3579], ["Si", 0.0004, 0.5024, 0.0001], ["Si", 0.1647, 0.8304, 0.9999], ["Si", 0.0017, 0.9989, 0.0002], ["Si", 0.1679, 0.3329, 0.0001], ["Si", 0.3314, 0.663, 0.0013], ["Si", 0.3346, 0.1666, 0.9994], ["Si", 0.4995, 0.5004, 0.9994], ["Si", 0.6687, 0.8361, 0.9982], ["Si", 0.4969, 0.9955, 0.0003], ["Si", 0.6657, 0.33, 0.999], ["Si", 0.8326, 0.6665, 0.0003], ["Si", 0.8363, 0.166, 0.9999], ["C", 0.1675, 0.6671, 0.0149], ["C", 0.3322, 0.9991, 0.0137], ["C", 0.1686, 0.1663, 0.0141], ["C", 0.3331, 0.4987, 0.0147], ["C", 0.4998, 0.8314, 0.0138], ["C", 0.5005, 0.3329, 0.0134], ["C", 0.6657, 0.6679, 0.0135], ["C", 0.8346, 0.9992, 0.0141], ["C", 0.6659, 0.1631, 0.0136], ["C", 0.8308, 0.4978, 0.0141], ["C", 0.0007, 0.8323, 0.0145], ["C", 0.0012, 0.3342, 0.0139], ["Si", 0.1667, 0.6668, 0.0578], ["Si", 0.3328, 0.9998, 0.0574], ["Si", 0.1672, 0.1666, 0.0575], ["Si", 0.3332, 0.4997, 0.0577], ["Si", 0.5003, 0.8331, 0.0574], ["Si", 0.5002, 0.3334, 0.0572], ["Si", 0.6663, 0.6671, 0.0571], ["Si", 0.8333, 0.9994, 0.0573], ["Si", 0.6665, 0.1659, 0.0573], ["Si", 0.8323, 0.4991, 0.0573], ["Si", 0.0003, 0.8331, 0.0576], ["Si", 0.0002, 0.3335, 0.0573], ["C", 0.1667, 0.5, 0.0719], ["C", 0.3333, 0.8333, 0.0719], ["C", 0.1667, 1.0, 0.0719], ["C", 0.3333, 0.3333, 0.0719], ["C", 0.5, 0.6667, 0.0719], ["C", 0.5, 0.1667, 0.0719], ["C", 0.6667, 0.5, 0.0719], ["C", 0.8333, 0.8333, 0.0719], ["C", 0.6667, 1.0, 0.0719], ["C", 0.8333, 0.3333, 0.0719], ["C", 0.0, 0.6667, 0.0719], ["C", 0.0, 0.1667, 0.0719], ["Si", 0.1667, 0.5, 0.1153], ["Si", 0.3333, 0.8333, 0.1153], ["Si", 0.1667, 1.0, 0.1153], ["Si", 0.3333, 0.3333, 0.1153], ["Si", 0.5, 0.6667, 0.1153], ["Si", 0.5, 0.1667, 0.1153], ["Si", 0.6667, 0.5, 0.1153], ["Si", 0.8333, 0.8333, 0.1153], ["Si", 0.6667, 1.0, 0.1153], ["Si", 0.8333, 0.3333, 0.1153], ["Si", 0.0, 0.6667, 0.1153], ["Si", 0.0, 0.1667, 0.1153], ["C", 0.1667, 0.6667, 0.1297], ["C", 0.3333, 0.0, 0.1297], ["C", 0.1667, 0.1667, 0.1297], ["C", 0.3333, 0.5, 0.1297], ["C", 0.5, 0.8333, 0.1297], ["C", 0.5, 0.3333, 0.1297], ["C", 0.6667, 0.6667, 0.1297], ["C", 0.8333, 0.0, 0.1297], ["C", 0.6667, 0.1667, 0.1297], ["C", 0.8333, 0.5, 0.1297], ["C", 0.0, 0.8333, 0.1297], ["C", 0.0, 0.3333, 0.1297], ["Si", 0.1667, 0.6667, 0.1729], ["Si", 0.3333, 0.0, 0.1729], ["Si", 0.1667, 0.1667, 0.1729], ["Si", 0.3333, 0.5, 0.1729], ["Si", 0.5, 0.8333, 0.1729], ["Si", 0.5, 0.3333, 0.1729], ["Si", 0.6667, 0.6667, 0.1729], ["Si", 0.8333, 0.0, 0.1729], ["Si", 0.6667, 0.1667, 0.1729], ["Si", 0.8333, 0.5, 0.1729], ["Si", 0.0, 0.8333, 0.1729], ["Si", 0.0, 0.3333, 0.1729], ["C", 1.0, 0.5, 0.1872], ["C", 0.1667, 0.8333, 0.1872], ["C", 0.0, 0.0, 0.1872], ["C", 0.1667, 0.3333, 0.1872], ["C", 0.3333, 0.6667, 0.1872], ["C", 0.3333, 0.1667, 0.1872], ["C", 0.5, 0.5, 0.1872], ["C", 0.6667, 0.8333, 0.1872], ["C", 0.5, 1.0, 0.1872], ["C", 0.6667, 0.3333, 0.1872], ["C", 0.8333, 0.6667, 0.1872], ["C", 0.8333, 0.1667, 0.1872], ["Si", 1.0, 0.5, 0.2306], ["Si", 0.1667, 0.8333, 0.2306], ["Si", 0.0, 0.0, 0.2306], ["Si", 0.1667, 0.3333, 0.2306], ["Si", 0.3333, 0.6667, 0.2306], ["Si", 0.3333, 0.1667, 0.2306], ["Si", 0.5, 0.5, 0.2306], ["Si", 0.6667, 0.8333, 0.2306], ["Si", 0.5, 1.0, 0.2306], ["Si", 0.6667, 0.3333, 0.2306], ["Si", 0.8333, 0.6667, 0.2306], ["Si", 0.8333, 0.1667, 0.2306], ["C", 0.1667, 0.6667, 0.245], ["C", 0.3333, 0.0, 0.245], ["C", 0.1667, 0.1667, 0.245], ["C", 0.3333, 0.5, 0.245], ["C", 0.5, 0.8333, 0.245], ["C", 0.5, 0.3333, 0.245], ["C", 0.6667, 0.6667, 0.245], ["C", 0.8333, 0.0, 0.245], ["C", 0.6667, 0.1667, 0.245], ["C", 0.8333, 0.5, 0.245], ["C", 0.0, 0.8333, 0.245], ["C", 0.0, 0.3333, 0.245], ["H", 0.1667, 0.6667, 0.2695], ["H", 0.3333, 0.0, 0.2695], ["H", 0.1667, 0.1667, 0.2695], ["H", 0.3333, 0.5, 0.2695], ["H", 0.5, 0.8333, 0.2695], ["H", 0.5, 0.3333, 0.2695], ["H", 0.6667, 0.6667, 0.2695], ["H", 0.8333, 0.0, 0.2695], ["H", 0.6667, 0.1667, 0.2695], ["H", 0.8333, 0.5, 0.2695], ["H", 0.0, 0.8333, 0.2695], ["H", 0.0, 0.3333, 0.2695], ["O", 0.2681, 0.3362, 0.907], ["Sn", 0.4987, 0.1515, 0.693], ["O", 0.8489, 0.9253, 0.8427], ["O", 0.0597, 0.8629, 0.8492], ["O", 0.1809, 0.6649, 0.846], ["O", 0.3157, 0.4978, 0.7774], ["O", 0.1703, 0.7055, 0.7341], ["Sn", 0.7607, 0.0056, 0.9293], ["O", 0.4784, 0.0413, 0.7721], ["Sn", 0.1749, 0.5367, 0.7528], ["O", 0.6935, 0.1503, 0.9154], ["O", 0.0002, 0.5038, 0.666], ["O", 0.5139, 0.3145, 0.7191], ["O", 0.8467, 0.1698, 0.9623], ["Lu", 0.8845, 0.3653, 0.93], ["Sn", 0.6512, 0.4986, 0.6935], ["O", 0.8218, 0.649, 0.6668], ["Sn", 0.5069, 0.9391, 0.8067], ["O", 0.1508, 0.9645, 0.7745], ["O", 0.0082, 0.859, 0.7187], ["Sn", 0.2814, 0.5984, 0.8171], ["O", 0.0033, 0.1453, 0.7803], ["O", 0.6591, 0.3115, 0.9613], ["Lu", 0.6121, 0.1284, 0.8687], ["Sn", 0.9143, 0.1156, 0.8204], ["O", 0.2707, 0.4875, 0.7172], ["Sn", 0.3802, 0.5256, 0.9303], ["Sn", 0.9996, 0.9775, 0.8782], ["O", 0.4127, 0.9862, 0.8423], ["O", 0.3804, 0.6865, 0.9054], ["O", 0.5305, 0.2589, 0.8956], ["Lu", 0.6698, 0.4771, 0.8814], ["O", 0.8704, 0.803, 0.9032], ["O", 0.4931, 0.4984, 0.9622], ["O", 0.7638, 0.3028, 0.7848], ["O", 0.99, 0.3857, 0.7309], ["O", 0.52, 0.0099, 0.6656], ["Sn", 0.1555, 0.1608, 0.9357], ["O", 0.5455, 0.5738, 0.9001], ["O", 0.3291, 0.6703, 0.6641], ["O", 0.1628, 0.8218, 0.9615], ["O", 0.3275, 0.6551, 0.9629], ["O", 0.1348, 0.7376, 0.9055], ["Sn", 0.1387, 0.3506, 0.872], ["O", 0.4919, 0.7614, 0.8304], ["O", 0.684, 0.6413, 0.8468], ["O", 0.0808, 0.5016, 0.7939], ["O", 0.3363, 0.1638, 0.9602], ["O", 0.5011, 0.511, 0.6646], ["O", 0.9597, 0.1056, 0.9097], ["Sn", 0.4547, 0.6536, 0.6943], ["Sn", 0.3112, 0.7959, 0.9332], ["O", 0.0104, 0.0031, 0.963], ["O", 0.0876, 0.1619, 0.8516], ["Lu", 0.0365, 0.2552, 0.6983], ["O", 0.8728, 0.0433, 0.7216], ["O", 0.8397, 0.5237, 0.9108], ["Sn", 0.696, 0.9896, 0.6968], ["O", 0.336, 0.1559, 0.6651], ["Sn", 0.1566, 0.0149, 0.6922], ["Sn", 0.963, 0.72, 0.9294], ["O", 0.0032, 0.5163, 0.9634], ["O", 0.0114, 0.0224, 0.6647], ["O", 0.0565, 0.4171, 0.902], ["O", 0.8363, 0.1568, 0.6667], ["O", 0.7016, 0.0704, 0.8251], ["O", 0.7319, 0.3522, 0.8509], ["O", 0.6694, 0.1585, 0.7162], ["Sn", 0.7878, 0.3328, 0.742], ["O", 0.8318, 0.676, 0.9636], ["O", 0.6666, 0.8499, 0.9605], ["O", 0.5239, 0.8356, 0.7181], ["O", 0.6614, 0.9201, 0.8885], ["O", 0.328, 0.7673, 0.7858], ["O", 0.9678, 0.3107, 0.8392], ["Sn", 0.8631, 0.7615, 0.8205], ["O", 0.8317, 0.8355, 0.7817], ["O", 0.6466, 0.3313, 0.6656], ["O", 0.1714, 0.0301, 0.905], ["Lu", 0.3632, 0.3763, 0.7421], ["O", 0.1801, 0.3347, 0.663], ["O", 0.5556, 0.5763, 0.7216], ["Sn", 0.5693, 0.7234, 0.8699], ["Sn", 0.9844, 0.9786, 0.7539], ["O", 0.8935, 0.6074, 0.8064], ["O", 0.6563, 0.8252, 0.6658], ["Sn", 0.8891, 0.4302, 0.819], ["O", 0.1816, 0.3325, 0.9624], ["O", 0.3128, 0.483, 0.8483], ["O", 0.3979, 0.9663, 0.9036], ["O", 0.3212, 0.0059, 0.7155], ["O", 0.4778, 0.9823, 0.9616], ["O", 0.1708, 0.1757, 0.7225], ["Lu", 0.0136, 0.6625, 0.6971], ["Sn", 0.2292, 0.8481, 0.8658], ["O", 0.1515, 0.8413, 0.6655], ["Sn", 0.2787, 0.9008, 0.7572], ["Sn", 0.5031, 0.154, 0.9341], ["O", 0.8099, 0.5082, 0.7209]]}, "definitions": "The barrier for holes is the channel's valence edge less the insulator's, and that for electrons is the insulator's conduction edge less the channel's. By our own rule, the glass's valence edge passes over one filled level for every 20 anions, which in oxides usually puts it 0.2 to 0.7 eV under the highest, and with nitrogen can put it further. Its conduction edge passes over up to as many empty levels that are spread over fewer than ten atoms.", "run_times": ["r²SCAN and HSE06 on the channel's crystal (8 atoms): 8 s on 16 vCPUs (Intel Xeon).", "melt, quench and vibrations of the glass with PET-MAD, 6 runs (116 atoms): 1,547 to 3,059 s each on 4 vCPUs (AMD EPYC).", "r²SCAN relaxation of the glass in the DFT code, 6 runs (116 atoms): 256 to 1,118 s each on 16 vCPUs (AMD EPYC, Intel Xeon).", "levels of the glass in the DFT code, once with HSE06 and twice with dielectric-dependent PBE0, 6 runs (116 atoms): 497 to 1,240 s each on 16 vCPUs (AMD EPYC, Intel Xeon).", "melt and quench of the insulator on the channel with PET-MAD, 10 runs (267 atoms): 672 to 1,689 s each on 16 vCPUs (AMD EPYC, Intel Xeon).", "r²SCAN relaxation of the stack in the DFT code, 10 runs (363 atoms): 259 to 654 s each on 16 vCPUs (AMD EPYC, Intel Xeon)."]}